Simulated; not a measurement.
{"formula": "CaAgIn3", "space_group": "P2_1/m", "property": "plasma frequency and Fermi velocity", "method": {"name": "r²SCAN", "program": "The DFT code and BoltzTraP2 26.3.1", "known_error": "In our tests on 28 metals, its plasma frequencies missed the measured ones by 13% in the median and were mostly too high, most of all in the magnets Fe and FeSn, at 1.7 and 2.6 times the measured."}, "notes": ["BoltzTraP2 interpolated the bands from 1743 irreducible k-points. The sums over the Fermi surface are at 300 K, without spin–orbit coupling. The plasma frequency is Drude's, unscreened. All electrons are taken to have one mean free path λ, which isn't calculated. Correlations that make electrons heavier are left out."], "values": {"plasma_frequency_eV": 4.71, "rms_fermi_velocity_1e5_m_per_s": 8.1, "resistivity_times_mean_free_path_1e-16_ohm_m2": 19.0, "lowest_plasma_frequency_eV": 3.15, "highest_plasma_frequency_eV": 5.79, "resistivity_times_mean_free_path_along_best_axis_1e-16_ohm_m2": 13.2, "resistivity_times_mean_free_path_along_worst_axis_1e-16_ohm_m2": 36.3}, "structure": {"cell": {"a": 7.394, "b": 4.561, "c": 7.65, "beta": 105.34}, "sites": [["Ca", "2e", 0.2023, 0.25, 0.1812], ["Ag", "2e", 0.4679, 0.25, 0.7452], ["In", "2e", 0.0721, 0.25, 0.672], ["In", "2e", 0.6688, 0.25, 0.4801], ["In", "2e", 0.7022, 0.25, 0.0959]], "relaxed_in": "r²SCAN", "starting_structure": "a calculated one from the Alexandria database"}, "ground_state": {"method": "r²SCAN", "program": "dft", "energy_above_hull_meV_per_atom": 52, "magnetic_order": "none"}, "notes_on_the_results": {"notes": ["The plasma frequency is 5.79 eV along b, 4.82 at 3° from [101] and 3.15 along [10−1], with a root mean square of 4.71. On their own k-mesh, these sums have 0.32 states per eV and atom at the Fermi level.", "The resistivity times λ is 13.2 × 10⁻¹⁶ Ω m² along b, 18.5 at 4° from [101] and 36.3 at 2° from [10−1], with a harmonic mean of 19.0."]}, "run_times": {"this_property": ["r²SCAN single point with band energies, 7 runs (10 atoms, 180 k-points): from 14 s (bands at 616 k-points) to 36 s (bands at 1,743 k-points) on 16 vCPUs, summing to 2.8 min.", "BoltzTraP2, band interpolation and Boltzmann transport, 4 runs (10 atoms, 5 bands): from 6 s (88 irreducible k-points) to 17 s (1,743 irreducible k-points) on 4 vCPUs (Intel Xeon), summing to 37 s.", "Together these used 48 vCPU-minutes."]}}